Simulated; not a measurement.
{"formula": "La2CoInSn", "space_group": "P4/mmm", "property": "orbital make-up of the electronic states", "method": {"name": "r²SCAN, with Löwdin's projections of the states", "program": "our DFT code", "known_error": "In our tests on 61 crystals, our DFT code and VASP agreed within 0.05 eV on a centre and 1 point on a share nine times in ten, but another choice of orbitals often changes a share by 10 to 60% of itself, and typically moves a centre by 0.1 eV, or by 0.3 for an early metal's d and 0.7 for a metal's p."}, "notes": ["Our DFT code projects the states on free atoms' orbitals, made orthogonal by Löwdin's method, and our own script averages over energy, so counts and shares are approximate.", "A shell's centre is the mean energy of the middle 80% of its filled states, over all its element's atoms, and its marks are the means around their 10% and 90% points. Its count includes its share of the bonds, so a formally empty shell has one too.", "Energies are from the Fermi level, and states are counted down to −12 eV, or −17 for La 5d, In 5s, In 5p, Sn 5s and Sn 5p. A shell may have gaps between its marks, so its centre is a mean and needn't be a level. Weight in a distant band can pull a mark far out, and the centre too.", "Densities of states are of both spins, and are converged to about 5%, except beside narrow peaks and in dips. Those at the Fermi level are averaged over about 0.1 eV, so beside a steep edge they take in its tail.", "The rest of the states lies in shells that aren't named, such as most elements' outer s, or in no orbital, as between the atoms. Most metals' empty p shells aren't projected on, so their neighbours' counts and shares take in part of that weight.", "The d shell of La is wide enough to take in part of the neighbours' states, so its weight in the filled states and at the Fermi level can be too high.", "The f shell of La is empty in the free atom, so its count is mixed in from other states, and its weight in the filled states and at the Fermi level depends much on the projection.", "These states are calculated without spin–orbit coupling, which would split In 5p and Sn 5p.", "The remaining notes are on the crystal's structure and ground state.", "r²SCAN puts the magnetic metals Cr, Fe and Co too low in energy beside many of their compounds, so one that has been made can seem unstable, most of all where that element is among its competing phases."], "values": {"filled_shells": {"La 5d": {"electrons_per_atom": 2.2, "centre_eV": -2.25, "lower_mark_eV": -5.4, "upper_mark_eV": -0.6}, "La 4f": {"electrons_per_atom": 0.2, "centre_eV": -1.39, "lower_mark_eV": -2.7, "upper_mark_eV": -0.3}, "Co 3d": {"electrons_per_atom": 8.0, "centre_eV": -1.98, "lower_mark_eV": -2.7, "upper_mark_eV": -1.0}, "In 5s": {"electrons_per_atom": 1.2, "centre_eV": -5.58, "lower_mark_eV": -6.9, "upper_mark_eV": -2.9}, "In 5p": {"electrons_per_atom": 1.9, "centre_eV": -2.16, "lower_mark_eV": -5.0, "upper_mark_eV": -0.7}, "Sn 5s": {"electrons_per_atom": 1.5, "centre_eV": -6.71, "lower_mark_eV": -7.4, "upper_mark_eV": -4.4}, "Sn 5p": {"electrons_per_atom": 2.9, "centre_eV": -1.33, "lower_mark_eV": -3.3, "upper_mark_eV": -0.3}}, "states_at_the_fermi_level_per_eV_per_atom": 0.58, "mean_states_per_eV_per_atom_in_ranges_from_the_fermi_level": {"−1.5 to 0 eV": 0.82, "−0.3 to 0 eV": 0.58, "0 to 0.3 eV": 0.51, "0 to 1.5 eV": 0.59}, "shares_at_the_fermi_level_percent": {"La 5d": 38, "Sn 5p": 27, "In 5p": 9, "Co 3d": 9, "La 4f": 6, "In 5s": 2, "Sn 5s": 1, "the rest": 7}, "states_at_the_fermi_level_per_eV_per_atom_of_its_element": {"La 5d": 0.56, "La 4f": 0.088, "Co 3d": 0.26, "In 5s": 0.066, "In 5p": 0.27, "Sn 5s": 0.033, "Sn 5p": 0.79}}, "structure": {"cell": {"a": 5.213, "c": 4.967}, "sites": [["La", "2e", 0, 0.5, 0.5], ["Co", "1b", 0, 0, 0.5], ["In", "1a", 0, 0, 0], ["Sn", "1c", 0.5, 0.5, 0]], "relaxed_in": "r²SCAN", "starting_structure": "a calculated one from the Alexandria database"}, "ground_state": {"method": "r²SCAN", "program": "our DFT code", "energy_above_hull_meV_per_atom": 160, "magnetic_order": "none"}, "notes_on_the_results": {"notes": ["Within 1.5 eV of the Fermi level the density of states, per eV and atom and averaged over about 0.1 eV, is highest (1.35) at −0.90 eV. It stays above half of that from −2.93 to −0.63 eV, which reaches beyond those 1.5 eV. Within 1.5 eV of the Fermi level it is lowest (0.38) at −0.45 eV."]}, "run_times": {"this_property": ["Our DFT code, r²SCAN single point with density of states (5 atoms, 7×7×7 k-mesh, 13×13×13 k-mesh for the density of states): 25 s on 4 vCPUs (AMD EPYC)."]}}